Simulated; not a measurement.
{"formula": "Cu2HgSnSe3S", "space_group": "Cm", "property": "point defect", "of": {"defect": "F on S's site"}, "method": {"name": "HSE06 supercell at one k-point, with the atoms held where r²SCAN left them after a search in PBEsol, and corrected for its size", "program": "VASP 6.6.1, with our DFT code for the band gap and the permittivities, and pydefect 0.10.1 for the correction", "known_error": "Twenty donors' levels were 0.13 eV from measured ones on average, but the eight deeper than 0.1 eV were 0.3 off and the worst 1.2; those tests had no host whose gap r²SCAN closes."}, "notes": ["Charges from +1 to −1 were calculated, in a supercell of 48 atoms whose images lie 10.8 Å apart. There, at one mean-value k-point, away from Γ, VASP relaxed eleven defect structures with PBEsol, and then, with r²SCAN, the best at each charge that the defect held. A relaxation stops, often at its first step in the second functional, once it is predicted to gain under 4 meV more in the first or 8 meV in the second, and that gain is counted. One that runs out of steps may have up to 50 meV left. The size correction (after Kumagai and Oba) uses a static permittivity of 16.1 to 18.6 by axis, from our DFT code's perturbation theory with r²SCAN. That functional gives this crystal next to no gap, so the permittivity is a rough one, from a coarse k-mesh that avoids the points of high symmetry.", "Only the nearest neighbours are listed, so longer bonds may be left out.", "The remaining notes are on the crystal's structure and ground state.", "r²SCAN puts Cu's and Ag's filled d levels too high, so such a compound's gap is typically 0.6 to 1.1 eV too narrow, and can close."], "caution": "Some of these results are doubtful; see the notes after them.", "structure": {"cell": {"a": 8.185, "b": 8.199, "c": 6.979, "beta": 125.59}, "sites": [["Cu", "4b", 0, 0.2354, 0], ["Hg", "2a", 0.4898, 0, 0.4815], ["Sn", "2a", 0.9987, 0, 0.4839], ["Se", "2a", 0.611, 0, 0.1987], ["Se", "4b", 0.1371, 0.2431, 0.7715], ["S", "2a", 0.0982, 0, 0.2107]], "relaxed_in": "r²SCAN", "starting_structure": "a calculated one from the Open Quantum Materials Database"}, "values": {"host_band_gap_eV": 0.41, "stable_charges": [1, 0], "further_charges_may_be_stable": true, "transition_levels": [{"charges": "+1/0", "above_valence_band_eV": null, "below_conduction_band_eV": null}]}, "ground_state": {"method": "r²SCAN", "program": "our DFT code", "energy_above_hull_meV_per_atom": 11, "magnetic_order": "none"}, "notes_on_the_results": {"notes": ["VASP then ran HSE06 on two of the defect's structures and on the perfect cell, with the atoms held. Those are the states that were stable in r²SCAN or might become so, and the hybrid hasn't tested any other charge. The valence-band top is the perfect cell's highest level, moved by r²SCAN's step from its k-point to the true top, and the gap of 0.4 eV is HSE06's by our DFT code. Spin–orbit coupling is left out, and may narrow that gap by up to a few tenths of an eV.", "As the Fermi level rises through the gap, the defect's charge goes from +1 to 0. (+1/0) isn't settled: at a charge of 0, not every starting structure settled in the search for a distortion that traps its electron. It isn't known whether the defect can turn negative.", "Counting from the valence-band top, the study from r²SCAN's energies, in the same gap, has (+1/0) not settled.", "At a charge of +1, it has 1 Sn at 1.98 Å, where S had 2 Cu at 2.27 Å, 1 Sn at 2.47 Å and 1 Hg at 2.61 Å (of which 2 Cu are now 3.47 to 3.50 Å away and 1 Hg is now 2.96 Å away), and lies 0.8 Å off the site, and 2 Cu atoms have moved 0.7 to 0.8 Å away from the defect's site.", "These further numbers aren't settled. By HSE06's own states, at +1 and 0, (+1/0) lies 0.83 eV inside the conduction band.", "In r²SCAN the crystal's bands meet or nearly do, so its step to the valence-band top is rough."]}, "run_times": {"this_property": ["Our DFT code, r²SCAN single point (8 atoms, 60 k-points): 9 s on 4 vCPUs (Intel Xeon 6975P-C).", "Our DFT code, HSE06 single point with band energies, 2 runs (8 atoms, 75 k-points): 86 s (bands at 5 k-points) and 2.2 min (bands at 3 k-points) on 16 vCPUs (AMD EPYC).", "Our DFT code, HSE06 single point (8 atoms, 75 k-points): 80 s on 16 vCPUs (AMD EPYC).", "Our DFT code, r²SCAN single point with band energies (8 atoms, 100 k-points, bands at 4 k-points): 17 s on 4 vCPUs (Intel Xeon 6975P-C).", "Our DFT code, r²SCAN DFPT permittivity and Born charges with their ground state (8 atoms, 45 k-points): 6.6 min on 4 vCPUs (AMD EPYC 9R45).", "Our DFT code, r²SCAN DFPT Γ-point phonons with their ground state (8 atoms, 45 k-points): 35 min on 4 vCPUs (AMD EPYC 9R45).", "pydefect, finite-size charge corrections, 11 runs: 2 to 3 s each on 4 vCPUs, summing to 26 s.", "Its runs, timed or not, include those on the perfect crystal, and the semilocal search for the defect's structures."]}}